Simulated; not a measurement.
{"formula": "Fe2VCl8", "space_group": "C2/m", "property": "Bader charges", "method": {"name": "r²SCAN+U+rVV10 (U = 2.5 eV on Fe and 1 eV on V), with Bader's analysis of the density", "program": "our DFT code", "known_error": "In our tests on over 100 crystals, our DFT code's and VASP's mean charges of an element differed by 0.01 e in the median, and by about 0.3 e at most, in perchlorates, where our DFT code's match a calculation with all the electrons."}, "notes": ["Sites are numbered by element in the order of the structure's list, and are given only where an element's atoms differ by 0.05 e or more.", "A Bader charge is not an oxidation state: in a salt it's usually smaller, and in an alloy it also counts how the atoms share the space.", "Our own script averages the atoms' charges, and gives any maximum of the density on a bond between two like atoms of a non-metal or metalloid to those atoms.", "The remaining notes are on the crystal's structure and ground state.", "In our tests on five chlorides and bromides, the gap in r²SCAN with a U was up to 1.5 eV too narrow.", "r²SCAN+U+rVV10 can choose the wrong magnetic order, or give one to a crystal that really has none."], "caution": "The crystal's structure or ground state is in some doubt; see the notes after the results.", "values": {"mean_charges_e": {"Fe": 1.56, "V": 1.54, "Cl": -0.58}, "charges_of_unlike_sites_e": {"Cl1": -0.62, "Cl2": -0.53, "Cl3": -0.59}, "mean_basin_volumes_Å3": {"Fe": 11.2, "V": 10.5, "Cl": 30.0}}, "structure": {"cell": {"a": 12.628, "b": 7.36, "c": 5.892, "beta": 92.38}, "sites": [["Fe", "4i", 0.1695, 0, 0.6233], ["V", "2a", 0, 0, 0], ["Cl", "4i", 0.1641, 0, 0.2418], ["Cl", "4i", 0.3348, 0, 0.7269], ["Cl", "8j", 0.0796, 0.2344, 0.7653]], "relaxed_in": "r²SCAN+U+rVV10 (U = 2.5 eV on Fe and 1 eV on V)", "starting_structure": "a calculated one from the Alexandria database"}, "ground_state": {"method": "r²SCAN+U+rVV10", "program": "our DFT code", "energy_above_hull_meV_per_atom": 87, "magnetic_order": "antiferromagnetic"}, "notes_on_the_results": {"notes": ["The remaining notes are on the crystal's structure and ground state.", "The crystal's relaxation moved far from the starting structure."]}, "run_times": {"this_property": ["Our DFT code, r²SCAN+U+rVV10 single point with Bader charges (22 atoms, 80 k-points, spin-polarised): 68 s on 16 vCPUs (Intel Xeon)."]}}